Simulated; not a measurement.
{"formula": "Ca3PdGa2", "space_group": "Pnma", "property": "relaxed structure and formation energy", "method": {"name": "r²SCAN", "program": "dft", "known_error": "On alloys and other crystals with few anions or none in our tests, it missed measured formation enthalpies by 0.05 eV per atom and volumes by 1.5% on average. Its competing phases and elements may have used any of our builds. Put on one zero, their energies agreed within 0.13 meV per atom in nine of ten, but about one magnetic run in fifty ended in another state."}, "notes": ["A learned potential took the relaxation's first steps, and DFT finished it. No distortion of lower symmetry was looked for, except any that an order of spins or orbitals brings, so the crystal may be unstable against one.", "The hull is built from a list of measured and predicted phases of these elements, in the same method. Most of those were relaxed by a learned potential and then loosely by DFT, which in a few left the potential's cell as it was.", "In our tests the cohesive energies of 22 transition metals missed by 0.4 eV per atom on average, and a compound carries its elements' errors in proportion.", "The states at the Fermi level are averaged over about 0.1 eV.", "A label such as Ca1 counts that element's sites, in the structure's order.", "The formation energy is relative to fcc Ca, fcc Pd (ferromagnetic in r²SCAN, unlike the real metal; the moments lower that metal by about 10 meV per Pd atom) and α-Ga.", "Our list of phases has no other structure of this formula, so none was compared."], "values": {"formation_energy_eV_per_atom": -0.568, "energy_above_hull_meV_per_atom": 58, "cohesive_energy_eV_per_atom": 3.24, "band_gap_eV": 0.0, "states_at_fermi_level_per_eV_per_atom": 0.64, "unenhanced_sommerfeld_coefficient_mJ_per_K2_per_mol_of_atoms": 1.51, "density_g_per_cm3": 3.9, "volume_Å3_per_atom": 26.01, "magnetic_order": "none", "dimensions_of_bonding": 3, "is_polar": false, "nearest_neighbours_Å": {"Pd–Ga": 2.56, "Ca–Pd": 2.96}, "neighbours": {"Ca1": "1 Pd at 3.07 Å, 5 Ga (2 at 3.11, 2 at 3.17 and 1 at 3.44 Å) and 2 Ca at 3.80 Å", "Ca2": "2 Pd at 3.07 Å, 5 Ga (1 at 3.10, 3 at 3.19 and 1 at 3.73 Å) and 3 Ca (1 at 3.68 and 2 at 3.83 Å)", "Ca3": "3 Pd (1 at 2.96 and 2 at 3.13 Å), 5 Ga (2 at 3.16, 1 at 3.17 and 2 at 3.24 Å) and 5 Ca (1 at 3.68, 2 at 3.76 and 2 at 3.83 Å)", "Pd": "3 Ga (2 at 2.56 and 1 at 2.59 Å) and 6 Ca (1 at 2.96, 3 at 3.07 and 2 at 3.13 Å)", "Ga1": "1 Pd at 2.59 Å and 8 Ca at 3.16 to 3.73 Å", "Ga2": "2 Pd at 2.56 Å (117° apart) and 7 Ca at 3.10 to 3.24 Å"}, "lowest_mixture_of_other_formulas": [{"formula": "Ca3Pd2Ga2", "space_group": "Pbcm", "share_of_atoms": 0.583, "formation_energy_eV_per_atom": -0.744, "structure_is_from": "the Materials Project"}, {"formula": "Ca8Ga7", "space_group": "P2_13", "share_of_atoms": 0.266, "formation_energy_eV_per_atom": -0.519, "structure_is_by_analogy": true}, {"formula": "Ca28Ga11", "space_group": "Imm2", "share_of_atoms": 0.15, "formation_energy_eV_per_atom": -0.362, "structure_is_from": "the Materials Project"}], "energy_above_that_mixture_meV_per_atom": 58}, "structure": {"cell": {"a": 12.046, "b": 4.372, "c": 11.85}, "sites": [["Ca", "4c", 0.0553, 0.25, 0.1188], ["Ca", "4c", 0.2118, 0.25, 0.8034], ["Ca", "4c", 0.3866, 0.25, 0.0579], ["Pd", "4c", 0.1219, 0.25, 0.369], ["Ga", "4c", 0.2944, 0.25, 0.4997], ["Ga", "4c", 0.4691, 0.25, 0.8041]], "relaxed_in": "r²SCAN", "before_relaxation": {"source": "a calculated one from the Alexandria database", "space_group": "Pnma", "cell": {"a": 12.071, "b": 4.448, "c": 11.743}, "sites": [["Ca", "4c", 0.0535, 0.25, 0.1187], ["Ca", "4c", 0.2124, 0.25, 0.804], ["Ca", "4c", 0.3856, 0.25, 0.0597], ["Pd", "4c", 0.1224, 0.25, 0.3703], ["Ga", "4c", 0.2966, 0.25, 0.5026], ["Ga", "4c", 0.4699, 0.25, 0.804]]}}, "notes_on_the_results": {"notes": ["No lower state came from starting with parallel or opposed spins."]}, "run_times": {"relaxation_and_ground_state": ["The learned potential PET-MAD, first guess at the structure, which DFT may not use (24 atoms): 12 s on 4 vCPUs (Intel Xeon).", "r²SCAN single point (24 atoms, 20 k-points, spin-polarised): 2.0 min on 4 vCPUs (Intel Xeon).", "r²SCAN single point, 10 runs: from 13 s to 91 s (both of those: 24 atoms, 72 k-points, spin-polarised, light settings) on 16 vCPUs, summing to 6.9 min.", "r²SCAN relaxation, 2 runs (24 atoms): 23 s (81 k-points, 8 steps) and 63 s (144 k-points, 5 steps) on 16 vCPUs.", "r²SCAN single point with band energies (24 atoms, 84 k-points, bands at 74 k-points): 49 s on 16 vCPUs (Intel Xeon).", "Together these used 2.6 vCPU-hours."]}}